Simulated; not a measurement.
{"formula": "K2TlVTe4", "space_group": "I-42m", "property": "refractive index and optical absorption", "method": {"name": "r²SCAN+rVV10 by independent particles, moved to HSE06's gap, without excitons, local fields, phonons or spin–orbit coupling", "program": "dft", "known_error": "In our tests on 54 crystals with direct gaps over 1.2 eV, it missed the refractive index measured below the gap by 3% on average, while Abbe numbers were about a quarter too high, and absorption near the edge was often only half the measured."}, "notes": ["If p, d or f levels of Tl and Te form a band edge, spin–orbit coupling mixes them, which can brighten a weak or forbidden transition, though not one that parity forbids, and can shrink the spread between polarisations.", "The onsets share the error of HSE06's gap. In our tests on 150 semiconductors to which it gave 1 to 4 eV, HSE06 missed the measured gap by 0.3 eV on average, and was up to about 1 eV too narrow in ionic ones.", "Coordinates of k are in the reciprocal axes of the conventional cell.", "The remaining notes are on the crystal's structure and ground state.", "Without spin–orbit coupling, a narrow gap in r²SCAN+rVV10 of a compound of Sb, Te, Hg or Tl can be too wide as well as too narrow.", "With spin–orbit coupling a gap in r²SCAN+rVV10 is usually too narrow, so it needn't be nearer the real one than the gap without."], "caution": "Some of these results are doubtful; see the notes after them.", "structure": {"cell": {"a": 8.345, "c": 8.116}, "sites": [["K", "4c", 0, 0.5, 0], ["Tl", "2a", 0, 0, 0], ["V", "2b", 0, 0, 0.5], ["Te", "8i", 0.1679, 0.1679, 0.3104]], "relaxed_in": "r²SCAN+rVV10", "starting_structure": "a calculated one from the Alexandria database"}, "values": {"refractive_index_at_long_wavelengths": 2.84, "electronic_permittivity": 8.12, "refractive_index_at_589_nm": 4.26, "refractive_index_at_589_nm_by_polarisation": {"across c": 3.41, "along c": 5.97}, "birefringence_at_long_wavelengths": 0.618, "birefringence_at_589_nm": 2.559, "abbe_number": null, "onset_of_direct_absorption_at_1_per_μm_eV": 1.57, "onset_above_band_gap_eV": 0.06, "onset_of_direct_absorption_at_10_per_μm_eV": 2.04, "direct_absorption_at_589_nm_per_μm": 21, "efficiency_of_an_ideal_solar_cell_0.5_μm_thick_by_direct_absorption_percent": 29.5}, "ground_state": {"method": "r²SCAN+rVV10", "program": "dft", "energy_above_hull_meV_per_atom": 47, "magnetic_order": "none"}, "notes_on_the_results": {"notes": ["Every transition is moved up by 0.64 eV, which makes the least direct gap 1.51 eV, as in HSE06. That is also its band gap.", "The transition across r²SCAN+rVV10's least direct gap, at the zone-boundary point k = (1, 0, 0), is weak: its Kane energy 2|p|²/m is 0.46 eV, as a mean over polarisations (0.00 across c and 1.4 along c). The first transition at that point whose mean Kane energy is 1 eV or more lies 0.83 eV higher.", "Some polarisation reaches 1 per μm at 1.52 eV, and at 1.65 eV all of them do, a spread of 0.13 eV. By axis, it is first reached at 1.65 eV across c and 1.52 eV along c.", "Up to 9 eV, the mean ε₂, smoothed by 0.1 eV, has 6 peaks, of which the lowest in energy and the most prominent are 9.6 at 2.2 eV, 11 at 3.1 eV, 8.1 at 4.4 eV and 5.9 at 5.5 eV.", "Light of 589 nm lies above the direct gap, so the index there is the real part of a complex one, which we haven't tested and which can change fast with the wavelength. The mean index doesn't rise from 656 nm to 486, where it is 3.60 and 3.11, so it has no Abbe number.", "The mean indices, the absorption, its onsets and the efficiency are from n and k averaged over the three principal polarisations, whose permittivities are the eigenvalues of the complex tensor. The electronic permittivity is the mean of those eigenvalues in the static limit, and so needn't be the mean index squared. At 589 nm the three polarisations have indices of 3.41, 3.41 and 5.97, and coefficients 4πk/λ of 8.6, 8.6 and 47 per μm. Where the polarisations differ much, a real film or powder can be far from their mean, depending on its grains' size and orientation.", "Sunlight (AM1.5G) offers 28.7 mA/cm² above the band gap of 1.51 eV, of which a film 500 nm thick on a mirror, with no reflection at its front, absorbs 26.5. With only the radiative loss of a perfect absorber with that gap, a film's efficiency would be 29.5%.", "Spin–orbit coupling, which is left out, narrows the least direct gap by 0.13 eV, and may move the onsets by as much."]}, "run_times": {"this_property": ["HSE06 single point (8 atoms, 4×4×4 k-mesh): 13 s on 16 vCPUs (AMD EPYC).", "r²SCAN+rVV10 single point with independent-particle optics (8 atoms, 5×5×5 k-mesh, 108 bands, k·p interpolation between the k-points): 78 s on 4 vCPUs (Intel Xeon).", "r²SCAN+rVV10 single point with independent-particle optics (8 atoms, 5×5×5 k-mesh, 1 k-point for the optics, 19 empty bands): 40 s on 4 vCPUs (Intel Xeon).", "Together these used 11 vCPU-minutes."]}}